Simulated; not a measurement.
{"formula": "Dy4GaSbS9", "space_group": "Aea2", "property": "relaxed structure and ground state", "method": {"name": "r²SCAN", "program": "VASP 6.6.1", "in_general": "The crystal is relaxed with density functional theory in VASP, a plane-wave PAW code, using r²SCAN, a meta-GGA functional, with spin. DFT starts from a learned potential's guess (PET-MAD or PET-OMat) where that lies near the starting structure, and from the starting structure too where the guess goes far. A few collinear magnetic orders are tried wherever a moment survives, and the relaxation keeps the starting symmetry unless such an order lowers it. All this is at 0 K, for perfectly ordered crystals, without zero-point energy, spin–orbit coupling, a Hubbard U or long-range dispersion forces. VASP gives the energies, forces and stresses, and our own optimiser moves the atoms and the cell, with the stress corrected for the finite cutoff.", "caveats": ["Holding 4f in the core leaves false steps in formation energy. Beyond La's own error against measurement, our sesquioxides in plain r²SCAN are bound too weakly by 0.4 eV for each Pr, 0.2 for Nd and 0.1 for Sm, Gd or Lu, and too strongly by 0.1 for Tb to Er and 0.25 for Tm.", "The steps are smaller in halides and alloys. The energy above competing phases mostly cancels these steps. A frozen 4f shell overstates the lanthanides' contraction. In our r²SCAN tests against measured cells, insulators' volumes were typically 2% too large with Pr or Nd and 1 to 2% too small with Dy to Tm, against 0.5% too large with Y, La or Lu.", "Our PAW files hold the 4f electrons of Dy in the core, as those of a trivalent ion, so its 4f moments and levels are left out unless a method treats that shell by name."]}, "notes": ["Dy is calculated as trivalent, with its 4f electrons held in the core, so their moment and levels are left out.", "Holding 4f in the core leaves false steps in formation energy. Beyond La's own error against measurement, our sesquioxides in plain r²SCAN are bound too weakly by 0.4 eV for each Pr, 0.2 for Nd and 0.1 for Sm, Gd or Lu, and too strongly by 0.1 for Tb to Er and 0.25 for Tm. The steps are smaller in halides and alloys. The energy above competing phases mostly cancels these steps. A frozen 4f shell overstates the lanthanides' contraction. In our r²SCAN tests against measured cells, insulators' volumes were typically 2% too large with Pr or Nd and 1 to 2% too small with Dy to Tm, against 0.5% too large with Y, La or Lu."], "values": {"volume_Å3_per_atom": 21.94, "density_g_per_cm3": 5.7, "band_gap_eV": 2.62, "least_direct_gap_eV": 2.68, "magnetic_order_without_4f_moments": "none"}, "structure": {"cell": {"a": 13.49, "b": 13.839, "c": 14.101}, "sites": [["Dy", "8b", 0.0993, 0.1714, 0], ["Dy", "8b", 0.1041, 0.1095, 0.4533], ["Dy", "8b", 0.1867, 0.1658, 0.7191], ["Dy", "8b", 0.1887, 0.3902, 0.4921], ["Ga", "8b", 0.0903, 0.3945, 0.2273], ["Sb", "8b", 0.1141, 0.42, 0.7637], ["S", "4a", 0, 0, 0.0078], ["S", "4a", 0, 0, 0.6343], ["S", "8b", 0.0144, 0.1929, 0.8195], ["S", "8b", 0.0697, 0.2542, 0.5748], ["S", "8b", 0.082, 0.0943, 0.257], ["S", "8b", 0.0993, 0.4095, 0.9368], ["S", "8b", 0.1886, 0.3002, 0.1323], ["S", "8b", 0.1968, 0.4865, 0.3161], ["S", "8b", 0.2443, 0.2321, 0.3874], ["S", "8b", 0.2464, 0.0579, 0.0712]], "relaxed_in": "r²SCAN", "starting_structure": "a measured one from the Crystallography Open Database", "before_relaxation": {"space_group": "Aea2", "cell": {"a": 13.476, "b": 13.81, "c": 14.011}, "sites": [["Dy", "8b", 0.1007, 0.1714, 0], ["Dy", "8b", 0.1037, 0.1111, 0.448], ["Dy", "8b", 0.183, 0.1655, 0.717], ["Dy", "8b", 0.1869, 0.3905, 0.4901], ["Ga", "8b", 0.0917, 0.3945, 0.2268], ["Sb", "8b", 0.113, 0.4199, 0.7597], ["S", "4a", 0, 0, 0.0085], ["S", "4a", 0, 0, 0.6344], ["S", "8b", 0.0104, 0.1956, 0.8212], ["S", "8b", 0.0681, 0.2534, 0.5738], ["S", "8b", 0.0818, 0.0944, 0.2499], ["S", "8b", 0.0991, 0.4103, 0.9335], ["S", "8b", 0.1902, 0.301, 0.1311], ["S", "8b", 0.1966, 0.4888, 0.3156], ["S", "8b", 0.2453, 0.2338, 0.3845], ["S", "8b", 0.2485, 0.0574, 0.0693]]}}, "measured": ["Measured at an unlisted temperature: a = 13.476 Å, b = 13.810 Å and c = 14.011 Å (Chen et al., Journal of the American Chemical Society, 2011; COD 4105843). The relaxed volume is 1.0% larger. In the measured cell, the relaxed fractional coordinates put every atom within 0.09 Å of its measured place."], "notes_on_the_results": {"notes": ["Relaxed Dy₄GaSbS₉: space group Aea2, 60 atoms in the primitive cell, 21.94 Å³ per atom, 5.70 g/cm³", "Neighbours: Dy1 has 7 S (6 at 2.71 to 2.85 and 1 at 3.41 Å) [2 more S at 3.79 to 3.87 Å]. Dy2 has 7 S (6 at 2.68 to 2.79 and 1 at 3.28 Å) [2 more S at 3.69 to 3.72 Å]. Dy3 has 8 S (6 at 2.71 to 2.85 and 2 at 3.32 to 3.61 Å). Dy4 has 7 S at 2.69 to 2.98 Å [1 more S at 3.84 Å]. Ga has 4 S (1 at 2.27, 2 at 2.29 and 1 at 2.31 Å) [GaS₄ tetrahedron, angles 106 to 113°]. Sb has 4 S (2 at 2.45, 1 at 2.65 and 1 at 2.81 Å) [SbS₄, all to one side, with angles of 80 to 160°]. S1 has 4 Dy (2 at 2.73 and 2 at 2.97 Å). S2 has 2 Ga at 2.31 Å (111° apart) and 4 Dy (2 at 3.28 and 2 at 3.61 Å). S3 has 1 Ga at 2.27 Å and 2 Dy at 2.75 and 2.81 Å. S4 and S9 have 4 Dy at 2.68 to 2.85 Å. S5 has 2 Sb at 2.45 and 2.65 Å and 2 Dy at 2.79 and 3.32 Å. S6 has 1 Sb at 2.45 Å and 4 Dy (3 at 2.77 to 2.98 and 1 at 3.41 Å). S7 has 1 Ga at 2.29 Å and 3 Dy (1 at 2.79, 1 at 2.85 and 1 at 2.86 Å). S8 has 1 Ga at 2.29 Å, 1 Sb at 2.81 Å and 2 Dy at 2.82 and 2.84 Å. S10 has 4 Dy (1 at 2.69, 1 at 2.71 and 2 at 2.72 Å). The shortest Dy–Sb distance is 3.71 Å, Sb–Sb 3.79 Å, Ga–Ga 3.80 Å, Dy–Ga 3.83 Å and Dy–Dy 3.98 Å.", "Formation energy: −1.807 eV per atom, from hcp Dy (space group P6_3/mmc; taken without spin, though weak 5d moments would lower it by about 20 meV per atom), α-Ga (space group Cmce), rhombohedral Sb (space group R-3m) and orthorhombic S₈ (space group Fddd).", "Magnetism: no moments survive from a start with parallel spins. Dy's 4f moment is left out, since its 4f electrons are held in the core.", "Band gap (r²SCAN): 2.62 eV, indirect, from a point near k = (0.33, 0, 0) to the zone-boundary point k = (0, 0, 1). The least direct gap is 2.68 eV, at a point near k = (0.29, 0.04, 0.06). Here k is in the reciprocal axes of the conventional cell."]}, "run_times": {"this_calculation": ["The learned potential PET-OMat, first guess at the structure, which DFT may not use (60 atoms): 9 s on 4 vCPUs (Intel Xeon).", "VASP, r²SCAN single point, 2 runs (60 atoms): 56 min (3×3×3 k-mesh) and 90 min (4 k-points, spin-polarised, light settings) on 16 vCPUs (AMD EPYC).", "The learned potential PET-OMat, finite-difference Hessian to precondition DFT's relaxation (60 atoms): 17 s on 4 vCPUs (Intel Xeon).", "VASP, r²SCAN relaxation (60 atoms, 4 k-points, 4 steps): 49 min on 16 vCPUs (AMD EPYC).", "VASP, r²SCAN single point with band energies (60 atoms, 8 k-points, bands at 98 k-points): 5.8 h on 16 vCPUs (AMD EPYC).", "Together these used 145 vCPU-hours."]}}